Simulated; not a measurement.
{"formula": "Ca8In2Ge", "space_group": "C2/m", "property": "magnetic moments under pressure", "method": {"name": "r²SCAN, from cells of slightly less and more volume with the shape and atoms relaxed, at 0 K", "program": "dft", "known_error": "In our tests of r²SCAN on three strongly magnetic metals, the net moment's fall with pressure was within 12% of the measured one in two of them, but three times too small in YFe₂, and in 29 crystals whose d ln m/d ln V was 1 or more, another meta-GGA found no magnetic order in half, and typically differed by a factor of two in the rest."}, "caution": "The crystal's structure or ground state is in some doubt; see the notes after the results.", "values": {"log_moment_slope_with_log_volume": 0.85, "hydrostatic_bulk_modulus_GPa": 27.3}, "structure": {"cell": {"a": 18.906, "b": 5.411, "c": 7.38, "beta": 110.15}, "sites": [["Ca", "4i", 0.0957, 0, 0.4287], ["Ca", "4i", 0.1574, 0, 0.9522], ["Ca", "4i", 0.2919, 0, 0.7028], ["Ca", "4i", 0.4786, 0, 0.2125], ["In", "4i", 0.323, 0, 0.3035], ["Ge", "2a", 0, 0, 0]], "relaxed_in": "r²SCAN", "starting_structure": "a guess, made by putting other elements into a known structure and scaling its cell"}, "ground_state": {"method": "r²SCAN", "program": "dft", "energy_above_hull_meV_per_atom": 39, "magnetic_order": "ferromagnetic", "kind_of_order_is_decided_in_this_method": false}, "notes_on_the_results": {"notes": ["With 2% less and more volume (steps of 0.02 in ln V), and the shape and atoms relaxed, in the same magnetic order, the pressure changes by +0.57 and −0.52 GPa, which is a bulk modulus of 27.3 GPa. Each 1% of volume changes a by 0.49%, b by 0.20% and c by 0.24%, and the angles too.", "The integral of the spin density's size, which is 0.22 μB per atom, changes by −1.75% when squeezed and by +1.64% when stretched, so d ln m/d ln V is 0.85. The net moment changes by −0.013 and +0.012 μB per formula unit.", "The remaining notes are on the crystal's structure and ground state.", "The magnetic order is undecided, since a rougher run with opposed spins, which are slight within the atomic spheres, ended near or below parallel spins and wasn't followed up. DFT often gives a metal weak moments that the real one lacks, so this one's may not be real."]}, "run_times": {"this_property": ["r²SCAN relaxation in a fixed cell, 7 runs (11 atoms, 243 k-points, spin-polarised): from 25 s (1 step) to 2.2 min (3 steps) on 16 vCPUs, summing to 8.9 min."]}}